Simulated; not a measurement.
{"formula": "Nb3Au", "space_group": "Pm-3n", "property": "relaxed structure and ground state", "method": {"name": "r²SCAN+rVV10", "program": "dft", "spin_orbit_shift_from": {"band gap": "r²SCAN+rVV10+SOC", "formation energy": "r²SCAN+rVV10+SOC"}, "in_general": "The crystal is relaxed with density functional theory in a plane-wave PAW code, using r²SCAN+rVV10, with spin. That is r²SCAN, a meta-GGA functional, with the nonlocal rVV10 term for dispersion forces. DFT starts from a learned potential's guess (PET-MAD or PET-OMat) where that lies near the starting structure, and from the starting structure too where the guess goes far. A few collinear magnetic orders are tried wherever a moment survives, and the relaxation keeps the starting symmetry unless such an order lowers it. All this is at 0 K, for perfectly ordered crystals, without zero-point energy, spin–orbit coupling or a Hubbard U."}, "caution": "Some of these results are doubtful; see the notes after them.", "values": {"volume_Å3_per_atom": 17.6, "density_g_per_cm3": 11.22, "formation_energy_eV_per_atom": -0.133, "cohesive_energy_eV_per_atom": 6.16, "band_gap_eV": 0.0, "formation_energy_with_spin_orbit_eV_per_atom": -0.165, "band_gap_with_spin_orbit_eV": 0.0, "magnetic_order": "ferromagnetic", "net_spin_moment_μB_per_formula_unit": 0.62, "largest_atomic_spin_moment_μB": 0.12}, "structure": {"cell": {"a": 5.203}, "sites": [["Nb", "6c", 0.25, 0, 0.5], ["Au", "2a", 0, 0, 0]], "relaxed_in": "r²SCAN+rVV10", "starting_structure": "a measured one from the Crystallography Open Database", "before_relaxation": {"space_group": "Pm-3n", "cell": {"a": 5.208}, "sites": [["Nb", "6c", 0.25, 0, 0.5], ["Au", "2a", 0, 0, 0]]}}, "measured": ["Measured at an unlisted temperature: a = 5.208 Å (Flükiger et al., Physics Letters A, 1969; COD 1510254). The relaxed volume is 0.3% smaller."], "notes_on_the_results": {"notes": ["Relaxed Nb₃Au: space group Pm-3n, 8 atoms in the primitive cell, 17.60 Å³ per atom, 11.22 g/cm³", "Neighbours: Nb has 10 Nb (2 at 2.60 and 8 at 3.19 Å) and 4 Au at 2.91 Å. Au has 12 Nb at 2.91 Å [icosahedron].", "Formation energy: −0.133 eV per atom, from bcc Nb (space group Im-3m) and fcc Au (space group Fm-3m).", "Magnetism: undecided, since the lowest states are too close to rank with confidence. One has no moments, and the results here are for another, which is ferromagnetic, with a net moment of 0.62 μB per formula unit (μ₀M = 0.103 T). The moments within atomic spheres, whose radii are about 0.4 of each atom's shortest bond and so grow with it, are Nb 0.12, Au 0.03 μB. DFT often gives a metal weak moments that the real one lacks, so these may not be real.", "This is the lowest state found from seven collinear starts. On the structure relaxed from parallel spins, rougher runs with fewer k-points give the states these energies in meV per Nb: parallel, 0; no moments, +1.8. With the full k-points, and relaxed only where that promised a gain, the best other state lies 1.1 meV per Nb higher.", "Band gap (r²SCAN+rVV10): none, so it is a metal. The density of states at the Fermi level, averaged over about 0.1 eV, is 1.42 per eV per atom. Its spin polarisation is 11%, in favour of the majority spin.", "In r²SCAN+rVV10 it is a metal with spin–orbit coupling and without it. The coupling lowers the density of states at the Fermi level by 0.02 per eV per atom, to 1.40.", "In r²SCAN+rVV10 the coupling lowers the formation energy by 0.032 eV per atom, to −0.165."]}, "run_times": {"this_calculation": ["r²SCAN+rVV10 single point, 7 runs (8 atoms): from 6 s (686 k-points) to 30 s (256 k-points, spin-polarised, light settings) on 4 vCPUs, summing to 1.9 min.", "r²SCAN+rVV10 single point, 3 runs (16 atoms, 128 k-points, spin-polarised, light settings): 11 to 20 s each on 16 vCPUs, summing to 47 s.", "r²SCAN+rVV10 relaxation (8 atoms, 256 k-points, spin-polarised, 5 steps): 5 s on 16 vCPUs (AMD EPYC).", "r²SCAN+rVV10 single point with band energies (8 atoms, 686 k-points, bands at 78 k-points, spin-polarised): 16 s on 16 vCPUs (AMD EPYC).", "r²SCAN+rVV10 single point with density of states, 2 runs (8 atoms, 128 k-points, 1,024-point k-mesh for the density of states, spin-polarised): 20 to 21 s each on 4 vCPUs (Intel Xeon).", "r²SCAN+rVV10+SOC single point with density of states (8 atoms, 128 k-points, 1,024-point k-mesh for the density of states): 80 s on 16 vCPUs (Intel Xeon).", "Together these used 50 vCPU-minutes."]}}